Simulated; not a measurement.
{"formula": "V5Ru6As", "space_group": "Immm", "property": "relaxed structure and formation energy", "method": {"name": "r²SCAN", "program": "dft", "known_error": "On magnetic metals in our tests, it missed measured formation enthalpies by 0.08 eV per atom and volumes by 2% on average. Its competing phases and elements may have used any of our builds. Put on one zero, their energies agreed within 0.13 meV per atom in nine of ten, but about one magnetic run in fifty ended in another state."}, "notes": ["A learned potential took the relaxation's first steps, and DFT finished it. No distortion of lower symmetry was looked for, except any that an order of spins or orbitals brings, so the crystal may be unstable against one.", "The hull is built from a list of measured and predicted phases of these elements, in the same method. Most of those were relaxed by a learned potential and then loosely by DFT, which in a few left the potential's cell as it was.", "In our tests the cohesive energies of 22 transition metals missed by 0.4 eV per atom on average, and a compound carries its elements' errors in proportion.", "The states at the Fermi level are averaged over about 0.1 eV.", "A label such as V1 counts that element's sites, in the structure's order.", "The formation energy is relative to bcc V, hcp Ru and black As (not its usual form).", "Our list of phases has no other structure of this formula, so none was compared.", "r²SCAN can give a metal moments that are too large, or that the real one lacks, and can choose the wrong order."], "caution": "Some of these results are doubtful; see the notes after them.", "values": {"formation_energy_eV_per_atom": -0.313, "energy_above_hull_meV_per_atom": 45, "cohesive_energy_eV_per_atom": 5.65, "band_gap_eV": 0.0, "states_at_fermi_level_per_eV_per_atom": 0.63, "unenhanced_sommerfeld_coefficient_mJ_per_K2_per_mol_of_atoms": 1.49, "density_g_per_cm3": 9.63, "volume_Å3_per_atom": 13.45, "magnetic_order": "antiferromagnetic", "kind_of_order_is_decided_in_this_method": false, "net_moment_μB_per_formula_unit": 0.0, "dimensions_of_bonding": 3, "is_polar": false, "nearest_neighbours_Å": {"V–Ru": 2.49, "Ru–As": 2.51}, "neighbours": {"V1": "8 Ru (4 at 2.67 and 4 at 2.70 Å) and 4 V at 2.73 Å [cuboctahedron]", "V2": "8 Ru (2 at 2.49, 4 at 2.55 and 2 at 2.67 Å) and 4 V (2 at 2.94 and 2 at 3.22 Å)", "V3": "8 Ru (2 at 2.51, 4 at 2.67 and 2 at 2.73 Å) and 6 V (2 at 2.73, 2 at 2.94 and 2 at 3.22 Å)", "Ru1": "2 As at 2.51 Å, 6 V (2 at 2.51, 2 at 2.67 and 2 at 2.70 Å) and 5 Ru (1 at 2.87 and 4 at 2.92 Å)", "Ru2": "7 V at 2.49 to 2.73 Å, 1 As at 2.56 Å and 5 Ru (2 at 2.88, 2 at 2.92 and 1 at 3.00 Å)", "As": "8 Ru (4 at 2.51 and 4 at 2.56 Å) [AsRu₈ cube]"}, "lowest_mixture_of_other_formulas": [{"formula": "V3Ru5", "space_group": "Pbam", "share_of_atoms": 0.75, "formation_energy_eV_per_atom": -0.29, "structure_is_by_analogy": true}, {"formula": "VAs", "space_group": "Cmcm", "share_of_atoms": 0.167, "formation_energy_eV_per_atom": -0.658, "structure_is_from": "the Materials Project"}, {"formula": "V5Ru3", "space_group": "Cmmm", "share_of_atoms": 0.083, "formation_energy_eV_per_atom": -0.367, "structure_is_from": "Alexandria"}], "energy_above_that_mixture_meV_per_atom": 45}, "structure": {"cell": {"a": 4.114, "b": 6.377, "c": 12.301}, "sites": [["V", "2a", 0, 0, 0], ["V", "4i", 0, 0, 0.3174], ["V", "4j", 0.5, 0, 0.1464], ["Ru", "4h", 0, 0.2249, 0.5], ["Ru", "8l", 0, 0.2644, 0.1682], ["As", "2d", 0.5, 0, 0.5]], "relaxed_in": "r²SCAN", "before_relaxation": {"source": "a calculated one from the Alexandria database", "space_group": "Immm", "cell": {"a": 4.123, "b": 6.455, "c": 12.398}, "sites": [["V", "2a", 0, 0, 0], ["V", "4i", 0, 0, 0.3163], ["V", "4j", 0.5, 0, 0.147], ["Ru", "4h", 0, 0.2261, 0.5], ["Ru", "8l", 0, 0.2639, 0.1676], ["As", "2d", 0.5, 0, 0.5]]}}, "notes_on_the_results": {"notes": ["The relaxed crystal is itself among the listed phases, one from Alexandria.", "The magnetic order is undecided, since the lowest states are too close to rank with confidence."]}, "run_times": {"relaxation_and_ground_state": ["The learned potential PET-OMat, first guess at the structure, which DFT may not use (12 atoms): 9 s on 4 vCPUs (AMD EPYC).", "r²SCAN single point, 2 runs (12 atoms): 17 s (288 k-points, light settings) and 19 s (72 k-points, spin-polarised) on 4 vCPUs (AMD EPYC).", "r²SCAN single point, 11 runs (spin-polarised): from 11 s (12 atoms, 288 k-points, light settings) to 2.0 min (48 atoms, 120 k-points, light settings) on 16 vCPUs (AMD EPYC), summing to 7.0 min.", "r²SCAN relaxation, 2 runs (spin-polarised, 7 steps): 22 s (12 atoms, 243 k-points) and 80 s (24 atoms, 135 k-points) on 16 vCPUs (AMD EPYC).", "r²SCAN single point with band energies (24 atoms, 288 k-points, bands at 206 k-points, spin-polarised): 2.0 min on 16 vCPUs (AMD EPYC).", "Together these used 2.9 vCPU-hours."]}}